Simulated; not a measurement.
{"material": "amorphous Al₅₇Si₁₉Lu₁₅Ba₉ oxide", "family": "amorphous high-κ oxides", "design": {"base": "Al", "second": "Ba", "second_percent": 9, "third": "Lu", "third_percent": 15, "fourth": "Si", "fourth_percent": 19, "nitrogen": 0}, "nominal_atomic_percent": {"Al": 22.35, "Ba": 3.53, "Lu": 5.88, "O": 60.78, "Si": 7.45}, "method": "One cell of this glass, which learned potentials quenched from the melt and DFT then relaxed. One cell's values scatter about the glass's. Springs kept the hot anions from pairing. So fast a quench leaves more disorder than a real glass has, and the composition may really crystallise or unmix. VASP then calculated the cells in r²SCAN+rVV10 at one k-point, without spin. A cell counts as relaxed if no force is over 0.15 eV/Å. A learned potential proposes how the ions follow a strain or a field, and directions in which it slides are pinned. That can leave one cell's modulus a fifth too high. The moduli are Voigt's averages, an upper bound. Neighbours are counted within 1.32 times the cation's usual distance to its three nearest anions, and their means are over the cations. The mean bond length averages each kind of bond's median. The formation energy is from the elements' crystals and molecules, whose runs had their own cutoff and k-meshes, with no correction. The electrons' responses are plain r²SCAN's. The spectrum is of independent electrons on a finer mesh, with the empty bands raised by HSE06's shift. Tauc's line is fitted where α is 30,000 to 200,000 per cm, and no gap is given where it ends well below the cells' lowest transitions. The index is at 633 nm, from ε∞ in a finite field, with that spectrum's dispersion.", "check_against_measurements": {"summary": "Against measurements on dense films and bulk glasses of oxides and oxynitrides, this method's mean error, and its root-mean-square error in a change, were: density 1% low and 5% (45 cases); Young's modulus 18% low and 21% (29 cases); index 1% high and 3% (34 cases); dielectric constant κ 3% low and 37% (76 cases); Tauc gap 13% low and 23% (31 cases, and 1 with no value). Over amorphous materials of all sorts, they were 1% high and 2% for 50 bond lengths, and 1% high and 13% for 53 coordination numbers. No formation energy or thermal conductivity was compared.", "properties": {"density": {"bar": "met", "least_change_taken_as_resolved": "12%"}, "Young's modulus": {"bar": "missed, with an error in a change of 21% (23% among films), against a bar of 11% and 64% for predicting no change", "least_change_taken_as_resolved": "26%"}, "refractive index": {"bar": "missed, with an error in a change of 4.1% among films, against a bar of 3.5% and 19% for predicting no change", "least_change_taken_as_resolved": "7%"}, "dielectric constant κ": {"bar": "missed, with an error in a change of 37% (45% among films), against a bar of 15% and 90% for predicting no change", "least_change_taken_as_resolved": "57%"}, "Tauc gap": {"bar": "missed, with an error in a change of 23%, against a bar of 9% and 39% for predicting no change", "least_change_taken_as_resolved": "26%"}, "mean bond length": {"bar": "missed, with an error in a change of 2.7% among films, against a bar of 2% and 22% for predicting no change", "least_change_taken_as_resolved": "4%"}, "mean coordination number": {"bar": "missed, with an error in a change of 13% (15% among films), against a bar of 10% and 69% for predicting no change", "least_change_taken_as_resolved": "17%"}}}, "atoms_in_the_cell": {"Al": 22, "Ba": 3, "Lu": 6, "O": 59, "Si": 7}, "density_g_per_cm3": 4.204, "youngs_modulus_gpa": 101.61, "mean_coordination": 4.711, "mean_bond_length_angstrom": 1.983, "formation_energy_ev_per_atom": -3.264, "bulk_modulus_gpa": 83.245, "shear_modulus_gpa": 39.184, "failures": [], "structure_from_the_learned_potential": {"cubic_cell_side_angstrom": 10.832, "positions_angstrom": {"Al": [[10.554, 7.679, 6.219], [8.196, 3.703, 8.971], [7.05, 10.119, 5.91], [4.925, 9.128, 3.819], [0.924, 3.632, 0.518], [8.978, 7.148, 3.321], [3.721, 0.783, 8.764], [2.343, 7.496, 4.436], [7.796, 1.865, 4.36], [6.085, 2.165, 10.123], [5.071, 6.117, 4.05], [4.992, 8.633, 9.569], [9.006, 10.16, 2.156], [6.285, 0.828, 2.255], [10.792, 2.88, 4.345], [0.299, 10.334, 7.708], [2.186, 1.606, 2.54], [9.008, 0.642, 9.805], [6.489, 7.872, 1.571], [1.72, 6.333, 7.347], [9.943, 4.725, 6.811], [4.88, 3.126, 3.439]], "Ba": [[3.697, 5.492, 10.502], [10.286, 6.453, 10.134], [2.999, 0.179, 5.434]], "Lu": [[5.882, 2.686, 6.715], [1.1, 2.848, 8.073], [0.924, 0.132, 0.37], [2.57, 4.143, 5.169], [6.789, 6.387, 7.773], [4.085, 10.435, 0.764]], "O": [[1.531, 2.062, 4.145], [8.659, 9.957, 5.257], [9.786, 3.822, 8.299], [9.531, 3.354, 3.201], [5.512, 9.726, 5.293], [5.576, 7.618, 3.139], [3.761, 2.258, 2.467], [0.95, 4.595, 3.781], [8.237, 10.221, 8.929], [1.63, 3.803, 9.806], [9.581, 1.52, 4.778], [5.199, 10.348, 2.623], [9.484, 0.029, 0.577], [5.801, 3.821, 10.732], [7.261, 8.712, 7.047], [3.331, 8.586, 10.385], [10.364, 10.255, 3.288], [1.358, 7.146, 3.041], [5.173, 7.063, 8.837], [1.812, 9.594, 8.212], [7.704, 4.267, 1.667], [8.53, 5.592, 6.269], [1.026, 2.136, 1.338], [9.91, 7.556, 4.671], [2.599, 1.475, 7.568], [3.418, 6.128, 4.733], [10.756, 6.215, 7.292], [0.166, 3.58, 5.992], [4.97, 4.776, 3.002], [7.96, 5.086, 10.037], [9.972, 5.873, 2.284], [7.489, 3.531, 5.135], [1.488, 5.173, 1.259], [2.297, 10.76, 1.979], [10.621, 0.785, 8.894], [7.894, 2.091, 9.693], [0.333, 10.616, 5.944], [2.782, 0.689, 10.248], [10.034, 3.959, 0.577], [1.53, 7.568, 6.034], [10.007, 8.868, 7.516], [5.093, 1.984, 8.677], [7.005, 1.092, 5.879], [8.307, 7.458, 8.937], [0.714, 8.87, 10.468], [8.245, 8.378, 2.165], [3.248, 8.882, 4.105], [4.374, 3.001, 5.199], [6.88, 4.135, 7.882], [5.777, 8.888, 0.338], [7.876, 0.442, 2.872], [5.834, 1.031, 0.573], [1.935, 7.026, 8.928], [6.341, 2.205, 3.315], [6.287, 6.311, 0.811], [2.325, 4.721, 7.179], [7.812, 5.925, 3.727], [4.715, 10.164, 8.8], [6.058, 5.799, 5.567]], "Si": [[6.897, 4.896, 0.421], [8.429, 8.851, 8.159], [1.963, 8.582, 9.487], [9.974, 10.737, 4.799], [7.498, 5.144, 5.09], [0.845, 5.715, 2.642], [9.267, 4.276, 1.95]]}}, "structure_relaxed_by_dft": {"cubic_cell_side_angstrom": 10.808, "positions_angstrom": {"Al": [[10.536, 7.668, 6.209], [8.184, 3.704, 8.969], [7.053, 10.07, 5.906], [4.93, 9.091, 3.821], [0.912, 3.627, 0.519], [8.954, 7.132, 3.316], [3.703, 0.776, 8.742], [2.326, 7.488, 4.417], [7.79, 1.857, 4.349], [6.064, 2.164, 10.104], [5.048, 6.093, 4.024], [4.987, 8.625, 9.543], [8.983, 10.128, 2.142], [6.291, 0.827, 2.254], [10.754, 2.884, 4.336], [0.322, 10.316, 7.681], [2.174, 1.607, 2.543], [8.977, 0.65, 9.766], [6.478, 7.86, 1.56], [1.73, 6.321, 7.334], [9.918, 4.726, 6.807], [4.877, 3.113, 3.405]], "Ba": [[3.682, 5.495, 10.502], [10.276, 6.44, 10.121], [3.038, 0.197, 5.389]], "Lu": [[5.865, 2.677, 6.702], [1.09, 2.84, 8.056], [0.904, 0.123, 0.389], [2.549, 4.11, 5.146], [6.784, 6.383, 7.769], [4.079, 10.416, 0.78]], "O": [[1.531, 2.085, 4.139], [8.659, 9.92, 5.252], [9.772, 3.829, 8.3], [9.483, 3.338, 3.198], [5.512, 9.662, 5.304], [5.568, 7.592, 3.125], [3.759, 2.227, 2.449], [0.908, 4.603, 3.775], [8.193, 10.234, 8.861], [1.636, 3.793, 9.793], [9.573, 1.508, 4.771], [5.209, 10.329, 2.647], [9.438, 0.017, 0.557], [5.768, 3.814, 10.705], [7.275, 8.643, 7.018], [3.331, 8.58, 10.369], [10.349, 10.223, 3.259], [1.343, 7.155, 3.015], [5.137, 7.057, 8.813], [1.821, 9.566, 8.193], [7.665, 4.256, 1.659], [8.505, 5.591, 6.263], [1.008, 2.14, 1.354], [9.892, 7.528, 4.662], [2.591, 1.453, 7.531], [3.39, 6.101, 4.685], [10.74, 6.208, 7.284], [0.152, 3.575, 5.982], [4.959, 4.76, 2.966], [7.933, 5.094, 10.017], [9.929, 5.862, 2.264], [7.477, 3.513, 5.144], [1.474, 5.16, 1.259], [2.283, 10.733, 2.004], [10.597, 0.787, 8.867], [7.87, 2.095, 9.681], [0.359, 10.576, 5.916], [2.764, 0.689, 10.224], [9.995, 3.935, 0.566], [1.534, 7.552, 6.019], [9.998, 8.852, 7.512], [5.068, 1.979, 8.667], [6.989, 1.067, 5.858], [8.29, 7.472, 8.976], [0.714, 8.842, 10.451], [8.225, 8.358, 2.155], [3.253, 8.861, 4.092], [4.366, 2.977, 5.156], [6.87, 4.123, 7.879], [5.778, 8.883, 0.33], [7.875, 0.437, 2.877], [5.835, 1.03, 0.578], [1.936, 7.002, 8.922], [6.345, 2.21, 3.3], [6.252, 6.307, 0.809], [2.318, 4.702, 7.164], [7.798, 5.904, 3.716], [4.71, 10.143, 8.758], [6.023, 5.768, 5.545]], "Si": [[6.86, 4.893, 0.419], [8.423, 8.835, 8.148], [1.967, 8.559, 9.467], [9.969, 10.701, 4.777], [7.477, 5.127, 5.08], [0.821, 5.721, 2.63], [9.227, 4.262, 1.942]]}}, "run_times": ["melt and quench on the learned potential PET-MAD-S 1.6 (with VASP's single points, to correct its pressure), 6 runs (97 to 100 atoms): 5,045 to 8,694 s each on 4 vCPUs (AMD EPYC).", "r²SCAN+rVV10 relaxation in VASP, 6 runs (97 to 100 atoms): 695 to 1,585 s each on 16 vCPUs (AMD EPYC, Intel Xeon).", "r²SCAN response to a field in VASP, 4 runs (99 to 100 atoms): 1,557 to 2,490 s each on 16 vCPUs (AMD EPYC).", "r²SCAN+rVV10 force constants in VASP, 4 runs (99 to 100 atoms): 661 to 1,089 s each on 16 vCPUs (AMD EPYC, Intel Xeon).", "r²SCAN+rVV10 elastic constants in VASP, 6 runs (97 to 100 atoms): 758 to 1,452 s each on 16 vCPUs (AMD EPYC, Intel Xeon).", "HSE06 levels in VASP, 4 runs (99 to 100 atoms): 201 to 259 s each on 16 vCPUs (AMD EPYC, Intel Xeon).", "r²SCAN optical spectrum in VASP, 4 runs (99 to 100 atoms): 340 to 765 s each on 16 vCPUs (AMD EPYC, Intel Xeon)."]}